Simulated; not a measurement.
{"formula": "In2Hf3Se6", "space_group": "C2/m", "property": "plasma frequency and Fermi velocity", "method": {"name": "r²SCAN+rVV10", "program": "The DFT code and BoltzTraP2 26.3.1", "known_error": "In our tests on 28 metals, its plasma frequencies missed the measured ones by 13% in the median and were mostly too high, most of all in the magnets Fe and FeSn, at 1.7 and 2.6 times the measured."}, "notes": ["BoltzTraP2 interpolated the bands from 534 irreducible k-points. The sums over the Fermi surface are at 300 K, without spin–orbit coupling. The plasma frequency is Drude's, unscreened. All electrons are taken to have one mean free path λ, which isn't calculated. Correlations that make electrons heavier are left out."], "values": {"plasma_frequency_eV": 2.94, "rms_fermi_velocity_1e5_m_per_s": 4.96, "resistivity_times_mean_free_path_1e-16_ohm_m2": 28.5, "lowest_plasma_frequency_eV": 1.0, "highest_plasma_frequency_eV": 3.53, "resistivity_times_mean_free_path_along_best_axis_1e-16_ohm_m2": 19.8, "resistivity_times_mean_free_path_along_worst_axis_1e-16_ohm_m2": 235}, "structure": {"cell": {"a": 6.434, "b": 11.145, "c": 8.211, "beta": 105.26}, "sites": [["In", "4g", 0, 0.1663, 0], ["Hf", "2c", 0, 0, 0.5], ["Hf", "4h", 0, 0.3315, 0.5], ["Se", "4i", 0.2659, 0, 0.2972], ["Se", "8j", 0.2356, 0.1663, 0.7043]], "relaxed_in": "r²SCAN+rVV10", "starting_structure": "a calculated one from the Alexandria database"}, "ground_state": {"method": "r²SCAN+rVV10", "program": "dft", "energy_above_hull_meV_per_atom": 105, "magnetic_order": "none"}, "notes_on_the_results": {"notes": ["The plasma frequency is 3.53 eV along b, 3.53 along a and 1.00 normal to the ab plane, with a root mean square of 2.94. On their own k-mesh, these sums have 0.35 states per eV and atom at the Fermi level.", "The resistivity times λ is 19.8 × 10⁻¹⁶ Ω m² along a, 19.8 along b and 235 normal to the ab plane, with a harmonic mean of 28.5."]}, "run_times": {"this_property": ["r²SCAN+rVV10 single point with band energies, 5 runs (11 atoms, 180 k-points): from 18 s (bands at 72 k-points) to 59 s (bands at 534 k-points) on 16 vCPUs (Intel Xeon), summing to 3.0 min.", "BoltzTraP2, band interpolation and Boltzmann transport, 3 runs (11 atoms, 4 bands): from 2 s (72 irreducible k-points) to 3 s (534 irreducible k-points) on 4 vCPUs (AMD EPYC), summing to 8 s.", "Together these used 49 vCPU-minutes."]}}